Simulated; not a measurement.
{"formula": "Li2CaGeO4", "space_group": "I-42m", "property": "point defect", "of": {"defect": "Ca on Li's site"}, "method": {"name": "DD-RSH-CAM supercell at one k-point, with the atoms held where r²SCAN left them after a search in PBEsol, and corrected for its size", "program": "VASP 6.6.1, with our DFT code for the band gap and the permittivities, and pydefect 0.10.1 for the correction"}, "notes": ["Charges from +1 to −1 were calculated, in a supercell of 64 atoms whose images lie 9.8 Å apart. There, at one mean-value k-point, away from Γ, VASP relaxed eleven defect structures with PBEsol, and then, with r²SCAN, the best at each charge that the defect held. A relaxation stops, often at its first step in the second functional, once it is predicted to gain under 4 meV more in the first or 8 meV in the second, and that gain is counted. One that runs out of steps may have up to 50 meV left. The size correction (after Kumagai and Oba) uses a static permittivity of 8.2 to 12.1 by axis.", "VASP then ran DD-RSH-CAM on four of the defect's structures and on the perfect cell, with the atoms held. Those are the states that were stable in r²SCAN or might become so, and the hybrid hasn't tested any other charge. The valence-band top is the perfect cell's highest level, moved by r²SCAN's step from its k-point to the true top, and the gap of 8.2 eV is DD-RSH-CAM's by our DFT code. DD-RSH-CAM's share of exact exchange falls from 100% at short range to 32% at long range, which is the inverse of the crystal's electronic permittivity, and is half way between at 0.3 Å.", "This Ca has its usual valence at a charge of +1, so at −1 the last electrons may be trapped on the host's atoms beside it. Only the nearest neighbours are listed, so longer bonds may be left out.", "In our tests on nine oxides of Zn, Cd or main-group metals, DD-RSH-CAM's gap was always wider than the measured one, by 0.7 eV on average. So this gap may be too wide, and levels may lie nearer one edge or both than is given.", "The remaining notes are on the crystal's structure and ground state.", "The gap in r²SCAN is typically 20 to 30% too narrow, by our tests."], "caution": "Some of these results are doubtful; see the notes after them.", "structure": {"cell": {"a": 5.124, "c": 6.583}, "sites": [["Li", "4d", 0, 0.5, 0.25], ["Ca", "2a", 0, 0, 0], ["Ge", "2b", 0, 0, 0.5], ["O", "8i", 0.2019, 0.2019, 0.3508]], "relaxed_in": "r²SCAN", "starting_structure": "a measured one from the Crystallography Open Database"}, "values": {"host_band_gap_eV": 8.19, "stable_charges": [1, -1], "transition_levels": [{"charges": "+1/-1", "above_valence_band_eV": 6.81, "below_conduction_band_eV": 1.38}]}, "ground_state": {"method": "r²SCAN", "program": "our DFT code", "energy_above_hull_meV_per_atom": 0, "magnetic_order": "none"}, "notes_on_the_results": {"notes": ["As the Fermi level rises through the gap, the defect's charge goes from +1 to −1. (+1/−1) lies 6.81 eV above the valence-band top and 1.38 eV below the conduction-band bottom. It takes more than one electron at once (negative U), and there the charge 0 lies 0.70 eV higher.", "Counting from the valence-band top, the study from r²SCAN's energies, in HSE06's gap of 6.2 eV, has (+1/0) at 5.12 eV; (0/−1) at 5.21 eV. That puts (+1/0) 1.05 eV and (0/−1) 0.97 eV below HSE06's conduction-band bottom. That study's energy at a charge of 0 isn't plain r²SCAN's, whose self-interaction tends to spread a carrier. The trapped electron's energy is taken from its orbital, as calculated in the same structure without that carrier. Not all of that study's levels are settled.", "At a charge of +1, it has 4 O at 2.19 Å, where Li had 4 O at 1.96 Å. At a charge of −1, it has 6 O at 2.20 to 2.49 Å, where Li had 4 O at 1.96 Å, and lies 0.3 Å off the site, and 2 O atoms have moved 0.8 to 1.0 Å towards the defect's site.", "At a charge of −1, DD-RSH-CAM leaves a force of 1.9 eV/Å, net of any in the perfect cell, on an atom, so that state might gain up to some tenths of an eV by relaxing. With self-interaction taken out, the study in r²SCAN traps an electron 1.05 eV from the conduction-band bottom, at a charge of 0. Methods can differ by half an eV or more on such a carrier, even on one structure."], "on_the_method": {"known_error": "This sort of defect wasn't checked systematically, but donors' levels deeper than 0.1 eV were 0.4 eV from measured ones on average, and anion vacancies' 0.2 eV."}}, "run_times": {"this_property": ["Our DFT code, r²SCAN DFPT permittivity and Born charges with their ground state (8 atoms, 5×5×5 k-mesh, further k-points of its own for the field's response): 6 s on 4 vCPUs (AMD EPYC 9R45).", "Our DFT code, RPA@r²SCAN dielectric matrix at one q-point with its ground state (8 atoms, 2×2×2 k-mesh, 776 empty bands, 150 eV screening cutoff): 6 s on 4 vCPUs (AMD EPYC).", "Our DFT code, DD-RSH-CAM single point (8 atoms, 75 k-points): 8 s on 16 vCPUs (AMD EPYC).", "Our DFT code, DD-RSH-CAM's screened stand-in single point with band energies (8 atoms, 75 k-points, bands at 3 k-points): 21 s on 16 vCPUs (AMD EPYC).", "Our DFT code, r²SCAN single point (8 atoms, 5×5×5 k-mesh): 5 s on 4 vCPUs (AMD EPYC).", "Our DFT code, HSE06 single point with band energies (8 atoms, 75 k-points, bands at 3 k-points): 18 s on 16 vCPUs (AMD EPYC).", "Our DFT code, r²SCAN single point with band energies (8 atoms, 6×6×6 k-mesh, bands at 4 k-points): 7 s on 4 vCPUs (AMD EPYC).", "Our DFT code, r²SCAN DFPT Γ-point phonons, permittivity and Born charges with their ground state (8 atoms, 5×5×5 k-mesh, further k-points of its own for the field's response): 22 s on 4 vCPUs (AMD EPYC).", "pydefect, finite-size charge corrections, 15 runs: 2 to 3 s each on 4 vCPUs, summing to 32 s.", "Its runs, timed or not, include those on the perfect crystal, and the semilocal search for the defect's structures."]}}